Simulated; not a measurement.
{"formula": "NbPt3", "space_group": "Pmmn", "property": "lattice thermal conductivity", "of": {"temperature_K": 600}, "method": {"name": "the phonons' Boltzmann equation with three-phonon, four-phonon and isotope scattering but none by electrons, and wave-like tunnelling between branches, on forces from r²SCAN", "program": "The DFT code, phono3py 4.13 and FourPhonon 1.3, with our own scripts for the force constants", "known_error": "In our test on six metals, against the lattice's part in published calculations that have the electrons' scattering, three came within 15% and three were about 2 to 4 times too high, and four carbides and nitrides that we checked for their high values were 4 to 9 times too high."}, "notes": ["Its metals are perfectly ordered here, and a real alloy of them may not be. The conductivity is the ordered model's. Scattering by disorder is left out, so the disordered alloy's may be several times lower, above all where it mixes unlike masses.", "The conductivity is a mean over directions, for the perfect lattice as it is at 0 K, whether or not that survives to this temperature.", "The force constants were fitted to the forces in 140 randomly displaced supercells, without the long-range forces of Born charges, which need a gap.", "In r²SCAN the crystal has no gap, or one of under 0.1 eV. Heat that electrons carry, which is most of a good metal's, is left out, and so is their scattering of phonons. In our test, InAs, InSb and black phosphorus, whose calculated gaps are under 0.1 eV, came within 13% of their measured conductivities. Cu, TiC and θ-TaN came within 15% of the lattice's part in published calculations that have that scattering, but W was 4 times as high. Al was about 2 to 3.5 times as high as published even without it. TiN, HfN, TaC and NbC, which were checked for their high values, were 4 to 9 times as high as published lattice parts.", "The strongest bonds set the cubic forces' share, which says little of a loosely held atom.", "The carriers' medians are weighted by the heat that each mode carries, and that of the free path needn't be the product of the other two. These medians follow whichever modes still carry the heat, so more scattering can raise them.", "Branches are counted from the lowest at each wavevector.", "The phonons' mesh has 1,573 wavevectors, and a listed mode's share of the heat is that of all its equivalent wavevectors together. The modes nearest Γ also stand for the longer waves that the mesh misses, so their shares, and those of the lowest frequencies, depend on the mesh.", "Tunnelling between branches is in the conductivity, and is left out of the shares of the heat and of the medians. Tunnelling isn't calculated again for any figure in grains, with one isotope or without four-phonon scattering.", "The grains' walls are taken to scatter every phonon.", "The heat capacity and the diffusivity too are the vibrations' alone.", "The supercells' electrons are smeared by 0.2 eV, which weakens any anomaly that comes from the Fermi surface.", "Wavevectors q are in the reciprocal axes of the conventional cell.", "The values leave out spin–orbit coupling."], "values": {"conductivity_W_per_m_K": 2.3, "conductivity_by_axis_W_per_m_K": {"a": 2.4, "b": 2.6, "c": 2.0}, "isotopically_pure_conductivity_W_per_m_K": 2.3, "conductivity_in_100_nm_grains_W_per_m_K": 2.0, "lattice_thermal_diffusivity_mm2_per_s": 0.89, "isochoric_heat_capacity_MJ_per_m3_K": 2.62, "heat_carriers": {"median_free_path_nm": 7.8, "median_speed_km_per_s": 2.0, "median_lifetime_ps": 3.8, "percent_of_heat_capacity_that_carries_half_the_heat": 2.0}, "frequency_below_which_heat_is_carried_cm-1": {"50%": 62, "90%": 132}, "percent_of_heat_by_frequency_cm-1": {"0 to 40": 28, "40 to 60": 18, "60 to 80": 20, "80 to 100": 10, "100 to 120": 9, "120 to 140": 6, "140 to 160": 4, "over 160": 4}, "percent_of_heat_by_branch": {"1": 20, "2": 19, "3": 27, "4": 5, "5": 3, "6": 2, "7 to 24": 25}, "modes_that_carry_the_most_heat": [{"branch": 3, "at": "q = (1/13, 1/11, 1/11)", "equivalent_wavevectors": 8, "frequency_cm-1": 45, "speed_km_per_s": 4.3, "lifetime_ps": 11, "percent_of_heat": 2.3}, {"branch": 3, "at": "q = (0, 1/11, 0)", "equivalent_wavevectors": 2, "frequency_cm-1": 27, "speed_km_per_s": 4.8, "lifetime_ps": 27, "percent_of_heat": 2.1}, {"branch": 3, "at": "q = (0, 1/11, 1/11)", "equivalent_wavevectors": 4, "frequency_cm-1": 39, "speed_km_per_s": 4.5, "lifetime_ps": 16, "percent_of_heat": 2.1}, {"branch": 3, "at": "q = (1/13, 1/11, 0)", "equivalent_wavevectors": 4, "frequency_cm-1": 35, "speed_km_per_s": 4.3, "lifetime_ps": 18, "percent_of_heat": 2.0}, {"branch": 3, "at": "q = (0, 0, 1/11)", "equivalent_wavevectors": 2, "frequency_cm-1": 30, "speed_km_per_s": 4.7, "lifetime_ps": 20, "percent_of_heat": 1.8}, {"branch": 3, "at": "q = (1/13, 0, 0)", "equivalent_wavevectors": 2, "frequency_cm-1": 27, "speed_km_per_s": 4.7, "lifetime_ps": 22, "percent_of_heat": 1.7}, {"branch": 3, "at": "q = (1/13, 0, 1/11)", "equivalent_wavevectors": 4, "frequency_cm-1": 39, "speed_km_per_s": 4.5, "lifetime_ps": 12, "percent_of_heat": 1.6}, {"branch": 3, "at": "q = (1/13, 2/11, 1/11)", "equivalent_wavevectors": 8, "frequency_cm-1": 62, "speed_km_per_s": 4.1, "lifetime_ps": 7.1, "percent_of_heat": 1.1}], "heat_capacity_weighted_anharmonic_linewidth_percent_of_frequency": 2.5, "cubic_forces_at_classical_thermal_displacements_percent_of_harmonic": 23, "four_phonon_percent_of_heat_carrying_phonons_scattering": 13, "tunnelling_percent_of_conductivity": 8}, "structure": {"origin_choice": 2, "cell": {"a": 4.59, "b": 5.566, "c": 4.899}, "sites": [["Nb", "2a", 0.25, 0.25, 0.1582], ["Pt", "2b", 0.25, 0.75, 0.1592], ["Pt", "4e", 0.25, 0.5001, 0.665]], "relaxed_in": "r²SCAN", "starting_structure": "a calculated one from the Materials Project"}, "ground_state": {"method": "r²SCAN", "program": "dft", "energy_above_hull_meV_per_atom": 0, "magnetic_order": "none"}, "notes_on_the_results": {"notes": ["The conductivity would be 16% higher without four-phonon scattering, and 2% lower in the relaxation-time approximation.", "Our own correction for the longest sound waves, which phono3py's mesh samples poorly, gives 8% of the conductivity.", "A separate calculation of its harmonic spectrum, by frozen waves, found no imaginary mode at its own wavevectors."]}, "run_times": {"this_property": ["Drawing of randomly displaced supercells: 1 s on 4 vCPUs (AMD EPYC).", "r²SCAN single point, 144 runs: from 17 s (24 atoms, 48 k-points) to 77 s (40 atoms, 80 k-points) on 16 vCPUs, summing to 84 min.", "phono3py and FourPhonon, phonon Boltzmann transport with three-phonon scattering and randomly sampled four-phonon processes, after a fit of force constants to given forces (8 atoms, 1,573 three-phonon q-points): 5.3 min on 16 vCPUs (AMD EPYC).", "Together these used 24 vCPU-hours."]}}